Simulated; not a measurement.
{"material": "HfO2 with Lu on 12.5% of the cation sites and Nb on 12.5% of the cation sites, stress-free", "wanted": "its permittivity, stiffness and piezoelectric constants", "series": ["Fluorite oxides with 4 Lu on cation sites and 4 Nb on cation sites, in a cell of 32 formula units, stress-free: the host changes", "HfO2 with 4 X on cation sites and 4 Nb on cation sites, in a cell of 32 formula units, stress-free: the element X changes", "HfO2 with n Lu on cation sites and n Nb on cation sites, in a cell of 32 formula units, stress-free: the number n changes"], "method": "Plane-wave PAW DFT in our DFT code, at 0 K, in a neutral periodic cell of 32 formula units, Hf24Lu4Nb4O64, with a smooth cutoff centred at 570 eV (510 in HSE06). Structures were searched with the learned potential PET-MAD, and relaxed on the forces of r²SCAN+rVV10. The cations are in one fixed quasi-random arrangement. The search for the tetragonal phase leans against forms in which Hf and Zr lose their eighth bond, so such a form can lie lower. The cell's edges are relaxed and its angles held, but for the monoclinic one. Values in r²SCAN, PBEsol, LDA and HSE06 are each relaxed again in that functional, on its own lattice. Gaps are between the last filled and the first empty level on four k-points that include Γ, after a search for lower electronic states. Optical permittivities and Born charges are by perturbation theory, on k-points that our DFT code refines. The ions' harmonic response, the stiffness and the Berry phases are by finite differences on the k-point (¼, ¼, ¼), and in HSE06 on those four points.", "definitions": "Permittivities are relative and at fixed strain, stiffnesses are at fixed field, and piezoelectric constants are the proper ones. All are those of one domain, with no part from moving walls, hopping defects or a change of phase. Axes 1, 2 and 3 are x, y and z, which lie along or near each cell's a, b and c. In the polar phase a is the long axis, and c points along the polarisation as counted from the fluorite structure. The tetragonal phase has a cell like the fluorite's, and its fourfold axis is that of its largest shift, which is usually a. d33f is along c, with the plane across it clamped. A mean is a third of the trace. The effective polar frequency is that at which one vibration with all the Born charges' strength would give the ions' part of the permittivity. The shifts are means along axis 3, for a field or a strain along it, and linearity is tested only there. Coordinations are Hoppe's effective ones.", "known_errors": ["Mean errors of r²SCAN+rVV10 against measurements at room temperature, with marks that were set beforehand: monoclinic and polar fluorites' static permittivity, 17% on 4 values (mark 25%); bulk yttria-stabilised zirconia's static permittivity, 21% on 4 values (mark 20%) and 44% on 1 change with doping, which misses; doped tetragonal and cubic films' static permittivity, 41% on 6 values (mark 25%), which misses; yttria-stabilised zirconia's optical permittivity, 9% on 1 value (mark 10%).", "For HfO2 and its alloys alone, the sizes were off by these amounts: static permittivity −31 to +145% (8 values).", "For ZrO2 and its alloys alone, the sizes were off by these amounts: static permittivity −11 to +27% (6 values); optical permittivity +9% (1 value).", "Laboratories differ by up to about half on these permittivities. Stiffnesses, piezoelectric constants, strained films and uncompensated vacancies weren't checked against measurements.", "Against denser k-meshes, in one or two doped cells, the semilocal permittivities, stiffnesses and e33 moved by 0.2% at most, and the shears' e by under 2%, but the one k-point splits tetragonal HfO2's two equal principal values by up to 6%.", "In 16 polar cells VASP, along our DFT code's patterns of shifts, differed on average by 2.9% in the ions' part of ε33, 3.7% in e33 and 0.6% in C33.", "In 3 doped hafnias, the standard deviation between two or three quasi-random arrangements was 0 to 2% in the monoclinic phase's mean static permittivity, 1 to 5% in the polar one's, 18 to 39% in the tetragonal one's and 7 to 43% in e33.", "In 5 doped zirconias, the standard deviation between two or three quasi-random arrangements was 0 to 1% in the monoclinic phase's mean static permittivity, 1 to 10% in the polar one's, 2 to 7% in the tetragonal one's and 3 to 32% in e33."], "doubts": ["Some of these results are doubtful; see the notes after them."], "phases": {"polar orthorhombic (Pca2₁)": {"mean_static_permittivity": {"r²SCAN+rVV10": 22.9, "r²SCAN": 23.9, "PBEsol": 24.4, "LDA": 22.8, "HSE06": 23.4}, "static_permittivity_11_22_33": {"r²SCAN+rVV10": [20.5, 25.0, 23.3], "r²SCAN": [21.0, 26.2, 24.5], "PBEsol": [21.8, 27.1, 24.2], "LDA": [20.6, 25.3, 22.4], "HSE06": [20.2, 25.4, 24.4]}, "mean_optical_permittivity": {"r²SCAN+rVV10": 4.91, "r²SCAN": 4.88, "PBEsol": 5.34, "LDA": 5.37, "HSE06": 4.53}, "e33_C_per_m2": {"r²SCAN+rVV10": -1.47, "r²SCAN": -1.39, "PBEsol": -1.39, "LDA": -1.5, "HSE06": -1.48}, "e31_C_per_m2": {"r²SCAN+rVV10": -1.92, "r²SCAN": -2.32, "PBEsol": -1.85, "LDA": -1.45, "HSE06": -2.56}, "e32_C_per_m2": {"r²SCAN+rVV10": -1.6, "r²SCAN": -1.68, "PBEsol": -1.53, "LDA": -1.42, "HSE06": -1.72}, "e15_C_per_m2": {"r²SCAN+rVV10": -0.29, "r²SCAN": -0.38, "PBEsol": -0.29, "LDA": -0.2, "HSE06": -0.44}, "e24_C_per_m2": {"r²SCAN+rVV10": 0.74, "r²SCAN": 0.73, "PBEsol": 0.77, "LDA": 0.78, "HSE06": 0.63}, "d33_pm_per_V": {"r²SCAN+rVV10": -2.1, "r²SCAN": -1.6, "PBEsol": -2.0, "LDA": -2.6, "HSE06": -1.8}, "d31_pm_per_V": {"r²SCAN+rVV10": -3.8, "r²SCAN": -5.8, "PBEsol": -3.9, "LDA": -2.0, "HSE06": -7.3}, "d32_pm_per_V": {"r²SCAN+rVV10": -2.0, "r²SCAN": -2.0, "PBEsol": -2.0, "LDA": -1.8, "HSE06": -1.8}, "d15_pm_per_V": {"r²SCAN+rVV10": -3.2, "r²SCAN": -4.4, "PBEsol": -3.4, "LDA": -2.1, "HSE06": -5.3}, "d24_pm_per_V": {"r²SCAN+rVV10": 8.0, "r²SCAN": 8.2, "PBEsol": 9.1, "LDA": 8.6, "HSE06": 7.0}, "d33f_pm_per_V": {"r²SCAN+rVV10": -3.86, "r²SCAN": -3.65, "PBEsol": -3.79, "LDA": -3.95, "HSE06": -3.87}, "C11_C22_C33_GPa": {"r²SCAN+rVV10": [372, 395, 382], "r²SCAN": [338, 390, 384], "PBEsol": [356, 377, 366], "LDA": [403, 399, 380], "HSE06": [314, 392, 387]}, "C23_C13_C12_GPa": {"r²SCAN+rVV10": [127, 108, 142], "r²SCAN": [124, 96, 125], "PBEsol": [125, 107, 138], "LDA": [135, 127, 162], "HSE06": [122, 85, 115]}, "C44_C55_C66_GPa": {"r²SCAN+rVV10": [92, 91, 133], "r²SCAN": [90, 83, 126], "PBEsol": [85, 85, 125], "LDA": [91, 95, 137], "HSE06": [91, 79, 123]}, "Hill_bulk_and_shear_moduli_GPa": {"r²SCAN+rVV10": [211, 113], "r²SCAN": [199, 109], "PBEsol": [204, 106], "LDA": [225, 113], "HSE06": [190, 107]}, "gap_eV": {"r²SCAN+rVV10": 3.34, "r²SCAN": 3.38, "PBEsol": 2.96, "LDA": 2.94, "HSE06": 4.66}, "lattice_constants_A": {"r²SCAN+rVV10": [5.239, 5.024, 5.055], "r²SCAN": [5.258, 5.037, 5.071], "PBEsol": [5.235, 5.023, 5.052], "LDA": [5.187, 4.982, 5.007], "HSE06": [5.258, 5.04, 5.073]}, "what_explains_them_in_r²SCAN+rVV10": {"volume_per_cation_site_A3": 33.26, "density_g_per_cm3": 9.952, "by_element": {"Lu": {"coordination": 6.7, "bond_A": 2.222, "bader_charge_e": 2.22, "mean_born_charge_e": 3.91, "shift_against_O_pm_per_MV_per_cm": 0.76, "shift_against_O_pm_per_percent_of_strain": -1.38}, "Hf": {"coordination": 6.7, "bond_A": 2.131, "bader_charge_e": 2.73, "mean_born_charge_e": 5.26, "shift_against_O_pm_per_MV_per_cm": 0.74, "shift_against_O_pm_per_percent_of_strain": -1.05}, "Nb": {"coordination": 6.4, "bond_A": 2.039, "bader_charge_e": 2.88, "mean_born_charge_e": 6.2, "shift_against_O_pm_per_MV_per_cm": 0.78, "shift_against_O_pm_per_percent_of_strain": -1.04}, "O": {"coordination": 3.3, "bond_A": 2.123, "bader_charge_e": -1.34, "mean_born_charge_e": -2.6}}, "largest_shear_stress_that_the_held_shape_leaves_GPa": 0.3, "anions'_mean_polar_shift_A": 0.288, "effective_polar_frequency_per_cm": 301, "ions'_part_of_the_permittivity_33": {"linear": 18.5, "between fields of ±1 MV/cm": 18.5}, "with_the_ions_clamped": {"e33_C_per_m2": 0.63, "C33_GPa": 443}, "ions'_part_of_e33_C_per_m2": {"linear": -2.1, "between strains of ±0.5%": -2.11}}}, "tetragonal (P4₂/nmc)": {"mean_static_permittivity": {"r²SCAN+rVV10": 38.9, "r²SCAN": 41.1, "PBEsol": 42.1, "LDA": 38.0, "HSE06": 37.0}, "static_permittivity's_principal_values": {"r²SCAN+rVV10": [20.8, 44.4, 51.4], "r²SCAN": [20.5, 48.3, 54.6], "PBEsol": [22.6, 46.7, 57.2], "LDA": [23.2, 42.5, 48.1], "HSE06": [21.5, 41.3, 48.2]}, "mean_optical_permittivity": {"r²SCAN+rVV10": 4.85, "r²SCAN": 4.81, "PBEsol": 5.28, "LDA": 5.33, "HSE06": 4.5}, "Hill_bulk_and_shear_moduli_GPa": {"r²SCAN+rVV10": [202, 62]}, "gap_eV": {"r²SCAN+rVV10": 3.51, "r²SCAN": 3.56, "PBEsol": 3.12, "LDA": 3.03, "HSE06": 4.86}, "lattice_constants_A": {"r²SCAN+rVV10": [5.082, 5.167, 5.067], "r²SCAN": [5.094, 5.194, 5.079], "PBEsol": [5.082, 5.159, 5.065], "LDA": [5.038, 5.096, 5.021], "HSE06": [5.098, 5.18, 5.081]}, "share_of_Hf_and_Zr_with_eight_bonds_of_those_that_vacancies_allow": {"r²SCAN+rVV10": 0.88, "r²SCAN": 0.79, "PBEsol": 0.83, "LDA": 1.0, "HSE06": 0.79}, "what_explains_them_in_r²SCAN+rVV10": {"volume_per_cation_site_A3": 33.27, "density_g_per_cm3": 9.951, "by_element": {"Lu": {"coordination": 7.7, "bond_A": 2.278, "bader_charge_e": 2.24, "mean_born_charge_e": 3.98, "shift_against_O_pm_per_MV_per_cm": 2.47}, "Hf": {"coordination": 6.7, "bond_A": 2.139, "bader_charge_e": 2.74, "mean_born_charge_e": 5.31, "shift_against_O_pm_per_MV_per_cm": 1.69}, "Nb": {"coordination": 4.4, "bond_A": 1.918, "bader_charge_e": 2.84, "mean_born_charge_e": 5.94, "shift_against_O_pm_per_MV_per_cm": 2.55}, "O": {"coordination": 3.1, "bond_A": 2.12, "bader_charge_e": -1.35, "mean_born_charge_e": -2.61}}, "largest_shear_stress_that_the_held_shape_leaves_GPa": 0.4, "anions'_mean_tetragonal_shift_along_a_b_c_A": [0.11, 0.25, 0.07], "effective_polar_frequency_per_cm": 218, "ions'_part_of_the_permittivity_33": {"linear": 46.4, "between fields of ±1 MV/cm": 46.0}}}, "monoclinic (P2₁/c)": {"mean_static_permittivity": {"r²SCAN+rVV10": 18.9, "r²SCAN": 19.3, "PBEsol": 19.9, "LDA": 18.9, "HSE06": 18.6}, "static_permittivity's_principal_values": {"r²SCAN+rVV10": [15.2, 19.8, 21.7], "r²SCAN": [15.6, 20.0, 22.2], "PBEsol": [16.0, 20.6, 23.0], "LDA": [15.2, 19.7, 21.8], "HSE06": [15.3, 19.2, 21.4]}, "mean_optical_permittivity": {"r²SCAN+rVV10": 4.77, "r²SCAN": 4.72, "PBEsol": 5.16, "LDA": 5.2, "HSE06": 4.39}, "Hill_bulk_and_shear_moduli_GPa": {"r²SCAN+rVV10": [173, 97]}, "gap_eV": {"r²SCAN+rVV10": 3.17, "r²SCAN": 3.2, "PBEsol": 2.79, "LDA": 2.77, "HSE06": 4.41}, "lattice_constants_A": {"r²SCAN+rVV10": [5.259, 5.094, 5.195], "r²SCAN": [5.302, 5.119, 5.191], "PBEsol": [5.275, 5.103, 5.184], "LDA": [5.211, 5.051, 5.152], "HSE06": [5.312, 5.132, 5.18]}, "what_explains_them_in_r²SCAN+rVV10": {"angles_deg": [90.0, 90.0, 99.2], "volume_per_cation_site_A3": 34.35, "density_g_per_cm3": 9.638, "by_element": {"Lu": {"coordination": 6.7, "bond_A": 2.21, "bader_charge_e": 2.21, "mean_born_charge_e": 3.84, "shift_against_O_pm_per_MV_per_cm": 0.47}, "Hf": {"coordination": 6.7, "bond_A": 2.126, "bader_charge_e": 2.72, "mean_born_charge_e": 5.2, "shift_against_O_pm_per_MV_per_cm": 0.54}, "Nb": {"coordination": 6.4, "bond_A": 2.041, "bader_charge_e": 2.88, "mean_born_charge_e": 6.19, "shift_against_O_pm_per_MV_per_cm": 0.56}, "O": {"coordination": 3.4, "bond_A": 2.122, "bader_charge_e": -1.34, "mean_born_charge_e": -2.58}}, "largest_shear_stress_that_the_held_shape_leaves_GPa": 0.8, "effective_polar_frequency_per_cm": 336, "ions'_part_of_the_permittivity_33": {"linear": 14.9, "between fields of ±1 MV/cm": 14.9}}}}, "changes": {"from": "HfO2, stress-free", "the polar phase's mean static permittivity": {"r²SCAN+rVV10": 2.0, "r²SCAN": 2.3, "PBEsol": 2.1, "LDA": 1.7, "HSE06": 2.6, "methods_agree_on_the_sign": "yes"}, "the polar phase's e33, in C/m²": {"r²SCAN+rVV10": -0.07, "r²SCAN": -0.12, "PBEsol": -0.05, "LDA": -0.03, "HSE06": -0.18, "methods_agree_on_the_sign": "yes"}, "the polar phase's d33 with its plane clamped, in pm/V": {"r²SCAN+rVV10": -0.44, "r²SCAN": -0.55, "PBEsol": -0.37, "LDA": -0.31, "HSE06": -0.76, "methods_agree_on_the_sign": "yes"}, "the tetragonal phase's mean static permittivity": {"r²SCAN+rVV10": -40.7, "r²SCAN": -81.0, "PBEsol": -43.3, "LDA": -18.2, "HSE06": -44.3, "methods_agree_on_the_sign": "yes"}, "the monoclinic phase's mean static permittivity": {"r²SCAN+rVV10": 1.6, "r²SCAN": 1.7, "PBEsol": 1.7, "LDA": 1.4, "HSE06": 1.6, "methods_agree_on_the_sign": "yes"}}, "r²SCAN+rVV10_structure_of_the_polar_phase": {"cell_A": [[10.478, 0.0, 0.0], [0.0, 10.049, 0.0], [0.0, 0.0, 10.109]], "fractional_positions": {"Lu": "0.9865 0.9930 0.9977; 0.5135 0.7588 0.7471; 0.4833 0.4946 0.4989; 0.2357 0.2547 0.0015", "Hf": "0.9818 0.9923 0.4990; 0.0131 0.7590 0.7474; 0.0121 0.7595 0.2475; 0.9858 0.4921 0.9991; 0.9837 0.4930 0.5003; 0.0175 0.2579 0.7483; 0.0183 0.2577 0.2504; 0.7651 0.9905 0.7523; 0.7663 0.9909 0.2490; 0.7353 0.7619 0.0022; 0.7308 0.7613 0.5005; 0.7678 0.4915 0.2458; 0.7337 0.2565 0.9999; 0.7353 0.2583 0.4987; 0.4826 0.9871 0.0002; 0.4845 0.9917 0.5037; 0.5174 0.7592 0.2509; 0.4847 0.4915 0.0003; 0.5150 0.2586 0.7489; 0.2649 0.9898 0.7507; 0.2643 0.9902 0.2481; 0.2349 0.7579 0.0011; 0.2335 0.7620 0.5029; 0.2334 0.2593 0.5023", "Nb": "0.7670 0.4908 0.7508; 0.5178 0.2575 0.2499; 0.2682 0.4895 0.7540; 0.2661 0.4917 0.2508", "O": "0.8657 0.8464 0.8700; 0.8813 0.8563 0.6240; 0.8667 0.8562 0.3748; 0.8763 0.8497 0.1281; 0.9338 0.5833 0.8114; 0.8139 0.5891 0.5770; 0.9338 0.5905 0.3205; 0.8172 0.5884 0.0670; 0.8611 0.3600 0.8715; 0.8847 0.3571 0.6246; 0.8648 0.3584 0.3749; 0.8857 0.3561 0.1230; 0.9275 0.0938 0.8108; 0.8142 0.0904 0.5656; 0.9312 0.0912 0.3205; 0.8075 0.0900 0.0717; 0.6236 0.8948 0.8787; 0.6331 0.9055 0.6223; 0.6165 0.8983 0.3739; 0.6295 0.8948 0.1269; 0.6905 0.6445 0.8183; 0.5671 0.6730 0.5564; 0.6835 0.6585 0.3168; 0.5669 0.6600 0.0658; 0.6170 0.3965 0.8728; 0.6431 0.3962 0.6287; 0.6120 0.3857 0.3663; 0.6352 0.3928 0.1234; 0.6792 0.1597 0.8225; 0.5642 0.1666 0.5671; 0.6810 0.1627 0.3141; 0.5606 0.1644 0.0768; 0.3639 0.8585 0.8789; 0.3757 0.8596 0.6218; 0.3673 0.8591 0.3738; 0.3842 0.8461 0.1251; 0.4251 0.5828 0.8223; 0.3089 0.5931 0.5842; 0.4255 0.5893 0.3059; 0.3117 0.5823 0.0717; 0.3673 0.3592 0.8704; 0.3769 0.3531 0.6279; 0.3595 0.3557 0.3667; 0.3929 0.3573 0.1313; 0.4322 0.0916 0.8217; 0.3169 0.0911 0.5677; 0.4381 0.1017 0.3188; 0.3198 0.0778 0.0748; 0.1211 0.8832 0.8701; 0.1297 0.8972 0.6234; 0.1147 0.8887 0.3748; 0.1379 0.8872 0.1289; 0.1837 0.6476 0.8160; 0.0632 0.6644 0.5639; 0.1863 0.6500 0.3160; 0.0627 0.6631 0.0637; 0.1174 0.3981 0.8721; 0.1357 0.4003 0.6278; 0.1195 0.3976 0.3772; 0.1355 0.4086 0.1332; 0.1775 0.1553 0.8126; 0.0638 0.1659 0.5648; 0.1840 0.1572 0.3231; 0.0642 0.1673 0.0800"}}, "notes_on_the_results": {"doubts": ["In r²SCAN and HSE06 the tetragonal cell has distorted with the cell's own period, and only 79% of the Hf and Zr that could have eight bonds keep them. That can halve its permittivity. The other methods are in a less distorted form."]}, "run_times": ["one phase's search with PET-MAD, and its r²SCAN+rVV10 relaxations in our DFT code, 6 runs (96 atoms): 193 to 417 s each on 8 vCPUs (AMD EPYC).", "r²SCAN+rVV10 relaxations and responses to fields and strains, for 3 phases, in our DFT code (96 atoms): 5,008 s on 16 vCPUs (AMD EPYC).", "the phases relaxed again in r²SCAN, in our DFT code, with steps from PET-MAD (96 atoms): 276 s on 8 vCPUs (AMD EPYC).", "r²SCAN relaxations and responses to fields and strains, for 3 phases, in our DFT code (96 atoms): 2,523 s on 16 vCPUs (AMD EPYC).", "the phases relaxed again in PBEsol, in our DFT code, with steps from PET-MAD (96 atoms): 159 s on 8 vCPUs (AMD EPYC).", "PBEsol relaxations and responses to fields and strains, for 3 phases, in our DFT code (96 atoms): 1,930 s on 16 vCPUs (AMD EPYC).", "the phases relaxed again in LDA, in our DFT code, with steps from PET-MAD (96 atoms): 189 s on 8 vCPUs (AMD EPYC).", "LDA relaxations and responses to fields and strains, for 3 phases, in our DFT code (96 atoms): 1,734 s on 16 vCPUs (AMD EPYC).", "HSE06 relaxations and responses to fields and strains, for 3 phases, in our DFT code (96 atoms): 513 s on one H200."]}